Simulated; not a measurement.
{"formula": "SrCaMnWO6", "space_group": "F-43m", "property": "relaxed structure and formation energy", "method": {"name": "r²SCAN+U (U = 1.7 eV on Mn and 3 eV on W)", "program": "dft", "known_error": "On oxides and halides with a U in our tests, it missed measured formation enthalpies by 0.03 eV per atom and volumes by 1% on average. Its competing phases and elements may have used any of our builds. Put on one zero, their energies agreed within 0.13 meV per atom in nine of ten, but about one magnetic run in fifty ended in another state."}, "notes": ["A learned potential took the relaxation's first steps, and DFT finished it. No distortion of lower symmetry was looked for, except any that an order of spins or orbitals brings, so the crystal may be unstable against one.", "The values with spin–orbit coupling rest on a further run, with no atom moved and the spins started along c. All the others leave it out.", "The hull is built from a list of measured and predicted phases of these elements, in the same method. Most of those were relaxed by a learned potential and then loosely by DFT, which in a few left the potential's cell as it was.", "The energies of the metals with a U, and of O₂, F₂ and Cl₂, each have a shift that is fitted to measured formation enthalpies.", "The formation energy is relative to fcc Sr (ferromagnetic in r²SCAN, unlike the real metal; the moments lower that metal by about 8 meV per Sr atom), fcc Ca, Mn's fitted energy, W's fitted energy and O₂'s fitted energy.", "Our list of phases has no other structure of this formula, so none was compared.", "The relaxed crystal is itself among the listed phases, one from the Materials Project.", "Its gap is called direct or indirect in the zone of the magnetic cell, which is twice as large as the crystal's primitive cell and folds its bands.", "The formation energy isn't corrected for spin–orbit coupling.", "In our tests on oxides of divalent Mn or Ni, the gap in r²SCAN with a U was mostly too narrow, by up to 1.8 eV.", "r²SCAN+U can choose the wrong magnetic order, or give one to a crystal that really has none."], "values": {"formation_energy_eV_per_atom": -2.691, "energy_above_hull_meV_per_atom": 95, "band_gap_eV": 1.71, "gap_is_direct": true, "least_direct_gap_eV": 1.71, "density_g_per_cm3": 5.99, "volume_Å3_per_atom": 12.81, "magnetic_order": "antiferromagnetic", "kind_of_order_is_decided_in_this_method": true, "net_moment_μB_per_formula_unit": 0.0, "band_gap_with_spin_orbit_eV": 1.67, "dimensions_of_bonding": 3, "is_polar": false, "nearest_neighbours_Å": {"W–O": 1.91, "Mn–O": 2.09, "Ca–O": 2.83, "Sr–O": 2.83}, "neighbours": {"Sr": "12 O at 2.83 Å [SrO₁₂ cuboctahedron]", "Ca": "12 O at 2.83 Å [CaO₁₂ cuboctahedron]", "Mn": "6 O at 2.09 Å [MnO₆ octahedron]", "W": "6 O at 1.91 Å [WO₆ octahedron]", "O": "1 W at 1.91 Å, 1 Mn at 2.09 Å (W–O–Mn 180°), 2 Ca at 2.83 Å and 2 Sr at 2.83 Å"}, "shortest_distances_of_other_pairs_Å": {"Sr–Mn": 3.47, "Sr–W": 3.47, "Ca–Mn": 3.47, "Ca–W": 3.47}, "lowest_mixture_of_other_formulas": [{"formula": "Ca2MnWO6", "space_group": "P2_1/c", "share_of_atoms": 0.5, "formation_energy_eV_per_atom": -2.788, "structure_is_from": "the Materials Project"}, {"formula": "Sr2MnWO6", "space_group": "P2_1/c", "share_of_atoms": 0.5, "formation_energy_eV_per_atom": -2.785, "structure_is_from": "the Materials Project"}], "energy_above_that_mixture_meV_per_atom": 95}, "structure": {"cell": {"a": 8.003}, "sites": [["Sr", "4a", 0, 0, 0], ["Ca", "4b", 0.5, 0.5, 0.5], ["Mn", "4c", 0.25, 0.25, 0.25], ["W", "4d", 0.75, 0.75, 0.75], ["O", "24g", 0.5117, 0.25, 0.25]], "relaxed_in": "r²SCAN+U (U = 1.7 eV on Mn and 3 eV on W)", "before_relaxation": {"source": "a calculated one from the Materials Project", "space_group": "F-43m", "cell": {"a": 8.114}, "sites": [["Sr", "4a", 0, 0, 0], ["Ca", "4b", 0.5, 0.5, 0.5], ["Mn", "4c", 0.25, 0.25, 0.25], ["W", "4d", 0.75, 0.75, 0.75], ["O", "24g", 0.5109, 0.25, 0.25]]}}, "notes_on_the_results": {"notes": ["Through its 12 O, Sr shares faces with 6 Ca, 4 Mn and 4 W, and corners with 12 Sr. Through its 12 O, Ca shares faces with 6 Sr, 4 Mn and 4 W, and corners with 12 Ca. Through its 6 O, Mn shares faces with 4 Sr and 4 Ca, and corners with 6 W. Through its 6 O, W shares faces with 4 Sr and 4 Ca, and corners with 6 Mn.", "Occupations of the d shells' natural orbitals, out of 1 for each spin, with U = 1.7 eV on Mn and 3 eV on W: Mn, majority 0.99 × 5 and minority 0.10 × 2, 0.04 × 3; W, 0.40 × 2, 0.35 × 3 in both spins."]}, "run_times": {"relaxation_and_ground_state": ["The learned potential PET-OMat, first guess at the structure, which DFT may not use (10 atoms): 11 s on 4 vCPUs (AMD EPYC).", "r²SCAN+U single point, 7 runs (spin-polarised): from 8 s (10 atoms, 4×4×4 k-mesh, light settings) to 18 s (10 atoms, 8×8×8 k-mesh) on 4 vCPUs, summing to 99 s.", "r²SCAN+U single point (20 atoms, 256 k-points, spin-polarised): 20 s on 16 vCPUs (AMD EPYC).", "r²SCAN+U relaxation (10 atoms, 5×5×5 k-mesh, spin-polarised, 5 steps): 15 s on 4 vCPUs (AMD EPYC).", "r²SCAN+U single point with band energies, 2 runs (20 atoms, 256 k-points, spin-polarised): 29 s (bands at 46 k-points) and 33 s (bands at 43 k-points) on 16 vCPUs (AMD EPYC).", "r²SCAN+U single point with band energies (20 atoms, 36 k-points, bands at 8 k-points, spin-polarised): 25 s on 4 vCPUs (AMD EPYC).", "r²SCAN+U+SOC single point with band energies (20 atoms, 36 k-points, bands at 8 k-points): 24 s on 16 vCPUs (AMD EPYC).", "Together these used 38 vCPU-minutes."]}}